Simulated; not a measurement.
{"formula": "CuSO4", "space_group": "Pnma", "property": "relaxed structure and ground state", "method": {"name": "RPBE", "program": "dft", "in_general": "The crystal is relaxed with density functional theory in a plane-wave PAW code, using RPBE, a GGA functional, with spin. DFT starts from a learned potential's guess (PET-MAD or PET-OMat) where that lies near the starting structure, and from the starting structure too where the guess goes far. A few collinear magnetic orders are tried wherever a moment survives, and the relaxation keeps the starting symmetry unless such an order lowers it. All this is at 0 K, for perfectly ordered crystals, without zero-point energy, spin–orbit coupling, a Hubbard U or long-range dispersion forces."}, "values": {"volume_Å3_per_atom": 13.51, "density_g_per_cm3": 3.27, "formation_energy_eV_per_atom": -0.883, "band_gap_eV": 0.63, "least_direct_gap_eV": 0.67, "magnetic_order": "antiferromagnetic", "net_spin_moment_μB_per_formula_unit": 0.0, "largest_atomic_spin_moment_μB": 0.56}, "structure": {"cell": {"a": 8.191, "b": 7.226, "c": 5.479}, "sites": [["Cu", "4a", 0, 0, 0], ["S", "4c", 0.1922, 0.25, 0.3677], ["O", "4c", 0.0886, 0.25, 0.5824], ["O", "4c", 0.3786, 0.25, 0.4375], ["O", "8d", 0.1766, 0.0778, 0.2134]], "relaxed_in": "RPBE", "starting_structure": "a measured one from the Crystallography Open Database", "before_relaxation": {"space_group": "Pnma", "cell": {"a": 8.409, "b": 6.709, "c": 4.833}, "sites": [["Cu", "4a", 0, 0, 0], ["S", "4c", 0.1836, 0.25, 0.4498], ["O", "4c", 0.1293, 0.25, 0.7353], ["O", "4c", 0.3646, 0.25, 0.4385], ["O", "8d", 0.1328, 0.0674, 0.3083]]}}, "measured": ["Measured at an unlisted temperature: a = 8.409 Å, b = 6.709 Å and c = 4.833 Å (Wildner and Giester, Mineralogy and Petrology, 1988; COD 9009830). The relaxed volume is 18.9% larger. In the measured cell, the relaxed fractional coordinates put the farthest atom 0.81 Å from its measured place. One Cu atom's 6 nearest O in the measured crystal lie at a mean of 2.11 Å, and in the relaxed one the same atoms lie at a mean of 2.35 Å. One S atom's 4 nearest O in the measured crystal lie at a mean of 1.48 Å, and in the relaxed one the same atoms lie at a mean of 1.51 Å. Either the calculation or the measurement may be at fault, since published coordinates are often much less sure than the cell."], "notes_on_the_results": {"notes": ["Relaxed CuSO₄: space group Pnma, 24 atoms in the primitive cell, 13.51 Å³ per atom, 3.27 g/cm³", "Neighbours: Cu has 4 O (2 at 1.94 and 2 at 2.09 Å) [CuO₄ square]. S has 4 O (1 at 1.45, 2 at 1.51 and 1 at 1.57 Å). O1 has 1 S at 1.45 Å. O2 has 1 S at 1.57 Å and 2 Cu at 2.09 Å. O3 has 1 S at 1.51 Å and 1 Cu at 1.94 Å (S–O–Cu 130°). The shortest Cu–Cu distance is 3.61 Å.", "DFT ends in this structure from a learned potential's guess, which lay near the starting structure.", "Formation energy: −0.883 eV per atom, from fcc Cu (space group Fm-3m), orthorhombic S₈ (space group Fddd) and O₂ molecules.", "Magnetism: antiferromagnetic, with no net moment. Spins are opposed in all of the Cu–Cu pairs at 3.61 Å and in none at 4.93 Å. The spins form alternating (010) layers, 3.6 Å apart. The moments within atomic spheres, whose radii are about 0.4 of each atom's shortest bond and so grow with it, are Cu ±0.56, O3 ±0.04 μB.", "This is the lowest state found from 21 collinear starts. On the structure relaxed from parallel spins, rougher runs with fewer k-points give the states these energies in meV per Cu, by the share of Cu–Cu pairs that are opposed: this order (all at 3.62 Å, none at 4.94 Å and none at 5.44 Å), −67; half at 3.62 Å, half at 4.94 Å and all at 5.44 Å, −53; all at 3.62 Å, half at 4.94 Å and none at 5.44 Å, −51; all at 3.62 Å, half at 4.94 Å and all at 5.44 Å, −51; parallel, 0. With each relaxed and with the full k-points, this state lies 67 meV per Cu below parallel spins. The list leaves out further states, from −38 up. In the list, the state at 0 is a metal.", "Band gap (RPBE): 0.63 eV, indirect, from Γ to a point near k = (0.2, 0.33, 0). The least direct gap is 0.67 eV, at Γ. Here k is in the reciprocal axes of the conventional cell."]}, "run_times": {"this_calculation": ["RPBE single point, 8 runs (24 atoms): from 6 s (60 k-points, light settings) to 34 s (72 k-points, spin-polarised, light settings) on 4 vCPUs (AMD EPYC), summing to 3.2 min.", "RPBE single point, 20 runs (spin-polarised): from 8 s (24 atoms, 72 k-points, light settings) to 96 s (48 atoms, 32 k-points, light settings) on 16 vCPUs, summing to 11 min.", "RPBE relaxation, 5 runs (24 atoms, spin-polarised): from 19 s (60 k-points, 2 steps) to 7.8 min (144 k-points, 28 steps) on 16 vCPUs, summing to 12 min.", "RPBE single point with band energies, 2 runs (24 atoms, 120 k-points, spin-polarised): 32 s (bands at 21 k-points) and 83 s (bands at 140 k-points) on 16 vCPUs (Intel Xeon).", "Together these used 6.8 vCPU-hours."]}}